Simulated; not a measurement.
{"formula": "CaPd4Ag", "space_group": "F-43m", "property": "surface energy and work function", "of": {"face": "(1 1 0)", "terminations": ["2 Pd, with CaPd2Ag at 1.33 Å beneath it as cut", "CaPd2Ag, with 2 Pd at 1.33 Å beneath it as cut"]}, "method": {"name": "r²SCAN on a slab", "program": "dft", "known_error": "In our r²SCAN tests, work functions were 0.2 eV too low on average and up to 0.7 (37 faces of 16 crystals), and five elements' mean surface energies within 21% of measurement; compounds' are untested."}, "notes": ["The surface stress is rough: in our test on one face of a metal, it went from 0.8 to 1.9 N/m with the mesh and the thickness.", "The cut breaks 17.6 Ca–Pd (3.11 Å), 17.6 Pd–Ag (3.11 Å), 15.1 Pd–Pd (2.65 to 2.66 Å) and 5.0 Ca–Ag (3.25 Å) bonds per nm², for the two new faces together.", "The slab's two sides differ, so its energy and stress are their means, and any pair of numbers is in the order of the terminations.", "The slab is bare and stoichiometric. A learned potential (PET-OMat) chose its cut and starting positions, from which r²SCAN relaxed it, with its middle held. A reconstruction may have been missed, and no other thickness was tried."], "values": {"mean_surface_energy_J_per_m2": 1.35, "work_function_eV": [4.36, 3.76], "mean_tensile_surface_stress_averaged_over_directions_N_per_m": 1.2, "outer_atoms_move_out_from_slab_middle_A": [{"Pd": -0.13}, {"Pd": -0.16, "Ca": -0.09, "Ag": -0.39}]}, "structure": {"cell": {"a": 7.505}, "sites": [["Ca", "4a", 0, 0, 0], ["Pd", "16e", 0.6246, 0.6246, 0.6246], ["Ag", "4c", 0.25, 0.25, 0.25]], "relaxed_in": "r²SCAN", "starting_structure": "a calculated one from the Alexandria database", "slab": {"atoms": 30, "thickness_A": 13.3, "surface_cell": {"a": 5.31, "b": 7.51, "gamma": 90.0}}}, "ground_state": {"method": "r²SCAN", "program": "dft", "energy_above_hull_meV_per_atom": 16, "magnetic_order": "none"}, "notes_on_the_results": {"notes": ["Another cut of this face gives 1.34 J/m²."]}, "run_times": {"this_property": ["The learned potential PET-OMat, first guess at the structure, which DFT may not use (6 atoms): 11 s on 4 vCPUs (AMD EPYC).", "The learned potential PET-OMat, screening and relaxations of candidate slabs, 3 runs (at most 112 atoms): from 41 s (1 face) to 2.1 min (7 faces) on 16 vCPUs, summing to 3.5 min.", "r²SCAN relaxation in a fixed cell, 6 runs (cell with vacuum, 4 steps): from 15 s (24 atoms, 49 k-points) to 4.5 min (60 atoms, 20 k-points) on 16 vCPUs, summing to 7.8 min.", "r²SCAN single point, 9 runs: from 16 s (24 atoms, 121 k-points, cell with vacuum) to 11 min (60 atoms, 48 k-points, cell with vacuum) on 16 vCPUs, summing to 22 min.", "r²SCAN single point, 3 runs (6 atoms): from 1.9 min (1,815 k-points) to 3.9 min (2,200 k-points) on 4 vCPUs (Intel Xeon), summing to 8.2 min.", "Together these used 9.5 vCPU-hours.", "These runs were for 6 cuts of its faces together."]}}